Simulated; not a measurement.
{"material": "amorphous Al₀.₉Hf₀.₁O₁.₅₅ on Si", "family": "amorphous insulators on silicon, germanium and other cubic channels", "design": {"channel": "Si", "host": "Al", "guest": "Hf", "share": 0.1, "nitrogen": 0}, "what": "one periodic stack of amorphous Al₀.₉Hf₀.₁O₁.₅₅ and Si(001), with two interfaces", "formula": "Al46Hf5O95Si88", "method": "A stack is periodic, with two abrupt interfaces on Si(001), and has no native oxide, interlayer, hydrogen or fixed charge. The insulator has just enough extra anions to take the electrons of the faces' cut bonds. The insulator was melted and quenched between the faces by the learned potential PET-MAD, with every mass set to 25 u, under restraints that keep the channel whole, its back bonds free of anions, the anions apart and the film unpolarised. Then r²SCAN relaxed it for up to about eight steps at one k-point, with the channel's inner planes held, and lined up the two sides by the potentials at their atoms. The insulator's edges are medians over 6 cells of the glass alone, which PET-MAD quenched and r²SCAN relaxed. They are from PBE0 with 1/ε∞ of exact exchange, in one snapshot of PET-MAD's zero-point and 300 K vibrations. The channel's edges are HSE06's at r²SCAN's lattice, with the valence edge raised as spin–orbit coupling raises r²SCAN's. The code is our DFT code, but for the channel's lattice and spin–orbit shift and the glass's ε∞, which are VASP's.", "check_against_measurements": {"summary": "This method failed its check, against internal photoemission from one group on 12 channels and photoemission from seven groups on silicon. Between channels, a change in the insulator's conduction edge over the channel's valence edge was 0.68 eV off (root mean square), where 0.5 was allowed and predicting no change gives 0.70. A change of insulator was 0.69 eV off for electrons, against 0.64, and 0.87 for holes, against 0.92. Without silica, both were about twice as far off as predicting no change. Against internal photoemission, the conduction edges of insulators other than silica lay 0.5 eV too low on silicon, on average, and 0.5 eV too high on germanium. Barriers for holes were 0.7 eV too high on average, and Al₂O₃'s and HfO₂'s on silicon 0.9 to 2.3 eV too high. Nine of the alloy channels weren't compared, SiGe among them. The channel's gap, which the barrier for electrons subtracts, is unchecked, as are the density, the permittivity and the bonds.", "properties": {}}, "caveats": ["The potential feels no long-range field, and it sets where the ions near the interface end up, and so the interface's dipole. Melting eight pairs again in r²SCAN moved their mean barriers by up to 0.7 eV, and the standard errors leave that out.", "A stack has a gap if r²SCAN gives it over 0.3 eV at its one k-point. The others are averaged in, and the mean is unsound if they are the majority.", "By our own rule, a cell is partly crystallised if its cations' strongest Bragg peak is over half a perfect crystal's. Glassy ones have 0.15 to 0.4 of it, and some lie between.", "The hybrid's gaps of these glasses can miss those of real films by about 2 eV either way. Silica's is 9.9 eV against a measured 8.9 (Afanas'ev and Stesmans, 2000)."], "why_null": "On silicon, melts by this potential put the conduction edges of Al₂O₃, AlN and ZrO₂ 0.9 to 1.7 eV below those from internal photoemission, so such melts' barriers are left null where the cations are mostly Al or mostly Zr.", "against_photoemission": "This very pair wasn't compared. In the check's Al₂O₃ on Si, the insulator's conduction edge over the channel's valence edge is 1.37 eV below the median of 4 series of measurements (whose values span 0.6 eV), and the barrier for holes is 1.87 eV above the median of 6 series of measurements (whose values span 1.0 eV). This design may miss by another amount.", "this_stack": {"electron_barrier_ev": null, "hole_barrier_ev": null, "r2scan_gap_at_one_k_point_ev": 0.845}, "mean_of_all_stacks": {"electron_barrier_ev": null, "hole_barrier_ev": null, "percent_with_a_gap": 90.0}, "partly_crystallised": false, "strongest_bragg_peak_of_the_cations": 0.227, "mean_atom_of_the_channel_faces": {"bonds_to_insulator_anions": 2.0, "bonds_to_insulator_cations": 0.0, "bonds_along_the_face": 0.0, "share_with_under_four_bonds": 0.0}, "largest_force_left_ev_angstrom": 0.045, "quench_ps": 13.8, "structure_from_learned_potential": {"lattice_angstrom": [[10.88, 0.0, 0.0], [0.0, 10.88, 0.0], [0.0, 0.0, 31.983]], "sites_fractional": [["Si", 0.0179, 0.0251, 0.4185], ["Si", 0.2253, 0.231, 0.4232], ["Si", 0.9709, 0.4804, 0.4241], ["Si", 0.2685, 0.7651, 0.4291], ["Si", 0.4648, 0.9864, 0.432], ["Si", 0.774, 0.2647, 0.4233], ["Si", 0.5182, 0.5308, 0.425], ["Si", 0.7291, 0.7333, 0.4265], ["Si", 0.1229, 0.3804, 0.3831], ["Si", 0.3719, 0.1235, 0.3835], ["Si", 0.1265, 0.8696, 0.3839], ["Si", 0.3762, 0.633, 0.3826], ["Si", 0.6208, 0.3744, 0.3859], ["Si", 0.8752, 0.1294, 0.3779], ["Si", 0.6186, 0.8823, 0.388], ["Si", 0.8683, 0.6261, 0.3826], ["Si", 0.0035, 0.2551, 0.3384], ["Si", 0.249, 0.9974, 0.3404], ["Si", 0.9989, 0.7484, 0.341], ["Si", 0.2515, 0.503, 0.3413], ["Si", 0.4993, 0.2492, 0.3418], ["Si", 0.7451, 0.9978, 0.3412], ["Si", 0.5028, 0.7563, 0.3408], ["Si", 0.7457, 0.4973, 0.3407], ["Si", 0.125, 0.125, 0.2976], ["Si", 0.375, 0.375, 0.2976], ["Si", 0.125, 0.625, 0.2976], ["Si", 0.375, 0.875, 0.2976], ["Si", 0.625, 0.125, 0.2976], ["Si", 0.875, 0.375, 0.2976], ["Si", 0.625, 0.625, 0.2976], ["Si", 0.875, 0.875, 0.2976], ["Si", 0.0, 0.0, 0.2551], ["Si", 0.25, 0.25, 0.2551], ["Si", 0.0, 0.5, 0.2551], ["Si", 0.25, 0.75, 0.2551], ["Si", 0.5, 0.0, 0.2551], ["Si", 0.75, 0.25, 0.2551], ["Si", 0.5, 0.5, 0.2551], ["Si", 0.75, 0.75, 0.2551], ["Si", 0.125, 0.375, 0.2126], ["Si", 0.375, 0.125, 0.2126], ["Si", 0.125, 0.875, 0.2126], ["Si", 0.375, 0.625, 0.2126], ["Si", 0.625, 0.375, 0.2126], ["Si", 0.875, 0.125, 0.2126], ["Si", 0.625, 0.875, 0.2126], ["Si", 0.875, 0.625, 0.2126], ["Si", 0.0, 0.25, 0.1701], ["Si", 0.25, 0.0, 0.1701], ["Si", 0.0, 0.75, 0.1701], ["Si", 0.25, 0.5, 0.1701], ["Si", 0.5, 0.25, 0.1701], ["Si", 0.75, 0.0, 0.1701], ["Si", 0.5, 0.75, 0.1701], ["Si", 0.75, 0.5, 0.1701], ["Si", 0.125, 0.125, 0.1276], ["Si", 0.375, 0.375, 0.1276], ["Si", 0.125, 0.625, 0.1276], ["Si", 0.375, 0.875, 0.1276], ["Si", 0.625, 0.125, 0.1276], ["Si", 0.875, 0.375, 0.1276], ["Si", 0.625, 0.625, 0.1276], ["Si", 0.875, 0.875, 0.1276], ["Si", 0.0072, 0.9963, 0.0852], ["Si", 0.249, 0.2529, 0.0856], ["Si", 0.004, 0.4974, 0.0826], ["Si", 0.2552, 0.7447, 0.0828], ["Si", 0.5036, 0.9968, 0.0833], ["Si", 0.754, 0.2479, 0.0841], ["Si", 0.4994, 0.4975, 0.0849], ["Si", 0.751, 0.7504, 0.0838], ["Si", 0.138, 0.3783, 0.0382], ["Si", 0.374, 0.1279, 0.0449], ["Si", 0.133, 0.8733, 0.0411], ["Si", 0.3794, 0.6171, 0.0384], ["Si", 0.6223, 0.3699, 0.043], ["Si", 0.8914, 0.1287, 0.0427], ["Si", 0.6302, 0.8749, 0.0378], ["Si", 0.8795, 0.626, 0.0411], ["Si", 0.0465, 0.2212, 0.9984], ["Si", 0.2473, 0.015, 1.0], ["Si", 0.9857, 0.7748, 0.9985], ["Si", 0.2793, 0.478, 0.9891], ["Si", 0.4772, 0.2636, 0.0], ["Si", 0.7868, 0.9902, 0.0005], ["Si", 0.5309, 0.713, 0.9969], ["Si", 0.7352, 0.5082, 0.0026], ["O", 0.3168, 0.3902, 0.6936], ["Al", 0.6438, 0.7808, 0.6751], ["Al", 0.3074, 0.0, 0.8551], ["O", 0.1398, 0.1109, 0.9822], ["Al", 0.8459, 0.2599, 0.609], ["Al", 0.6281, 0.1003, 0.9326], ["Al", 0.3845, 0.1736, 0.5996], ["O", 0.7444, 0.6396, 0.6515], ["O", 0.9284, 0.3884, 0.792], ["O", 0.2631, 0.41, 0.5427], ["O", 0.7926, 0.4281, 0.9648], ["O", 0.2538, 0.9982, 0.8019], ["Al", 0.7942, 0.1454, 0.5132], ["O", 0.7986, 0.162, 0.6671], ["O", 0.7878, 0.7846, 0.4696], ["O", 0.7713, 0.2408, 0.5565], ["Al", 0.2363, 0.2614, 0.5212], ["O", 0.3724, 0.6277, 0.7359], ["Al", 0.9553, 0.6906, 0.9088], ["O", 0.8994, 0.6331, 0.8103], ["O", 0.6402, 0.1946, 0.8859], ["Al", 0.0986, 0.9632, 0.7826], ["Al", 0.1834, 0.6125, 0.6419], ["Al", 0.0983, 0.1226, 0.5858], ["O", 0.0934, 0.5861, 0.5507], ["O", 0.5767, 0.7842, 0.8571], ["Al", 0.0144, 0.4259, 0.6597], ["Al", 0.581, 0.1374, 0.7601], ["Al", 0.6171, 0.3721, 0.7837], ["Hf", 0.2307, 0.5069, 0.7358], ["O", 0.8042, 0.8532, 0.6724], ["O", 0.0139, 0.5349, 0.4685], ["O", 0.4697, 0.4556, 0.7773], ["O", 0.9535, 0.988, 0.4619], ["O", 0.0974, 0.2936, 0.6795], ["O", 0.681, 0.2593, 0.7405], ["Al", 0.5478, 0.9485, 0.6051], ["O", 0.4172, 0.6612, 0.5586], ["O", 0.8731, 0.3713, 0.4364], ["O", 0.1648, 0.4513, 0.6228], ["O", 0.7085, 0.9945, 0.6101], ["O", 0.0838, 0.6785, 0.8695], ["Al", 0.4236, 0.7492, 0.8492], ["Al", 0.0851, 0.3961, 0.8103], ["O", 0.9849, 0.5249, 0.915], ["O", 0.0198, 0.6712, 0.6317], ["O", 0.4444, 0.0518, 0.6349], ["O", 0.5785, 0.9471, 0.92], ["O", 0.5275, 0.799, 0.6314], ["Al", 0.5457, 0.5596, 0.7367], ["O", 0.5302, 0.1781, 0.5678], ["O", 0.6105, 0.9561, 0.6868], ["O", 0.4863, 0.9362, 0.5568], ["Al", 0.9336, 0.2114, 0.7947], ["Al", 0.4609, 0.0118, 0.6879], ["Al", 0.8737, 0.7375, 0.6401], ["O", 0.3822, 0.3691, 0.982], ["Hf", 0.4157, 0.5099, 0.5278], ["O", 0.7622, 0.0668, 0.9579], ["O", 0.2679, 0.2724, 0.4694], ["O", 0.1451, 0.5509, 0.7906], ["O", 0.5259, 0.1839, 0.9613], ["O", 0.3265, 0.9646, 0.9613], ["Al", 0.8155, 0.5066, 0.799], ["Al", 0.8175, 0.2642, 0.7097], ["Al", 0.6257, 0.3085, 0.573], ["O", 0.3662, 0.8747, 0.4425], ["Al", 0.7559, 0.2813, 0.8603], ["O", 0.6126, 0.9902, 0.7734], ["O", 0.8559, 0.4106, 0.6843], ["O", 0.8136, 0.7551, 0.9034], ["O", 0.47, 0.7468, 0.9523], ["Al", 0.0514, 0.6802, 0.8136], ["O", 0.3602, 0.5891, 0.6444], ["O", 0.8942, 0.8296, 0.5942], ["O", 0.4646, 0.0412, 0.8452], ["O", 0.0189, 0.2772, 0.9503], ["O", 0.7077, 0.409, 0.8295], ["O", 0.7997, 0.1741, 0.8216], ["O", 0.558, 0.432, 0.5508], ["Al", 0.4331, 0.7782, 0.7449], ["O", 0.2156, 0.6964, 0.4708], ["O", 0.3453, 0.8587, 0.8808], ["O", 0.2312, 0.5202, 0.9432], ["O", 0.9585, 0.381, 0.6081], ["O", 0.2336, 0.7482, 0.6123], ["O", 0.8861, 0.3063, 0.8885], ["O", 0.1122, 0.5477, 0.6907], ["Al", 0.7478, 0.0087, 0.6645], ["O", 0.0362, 0.7332, 0.9536], ["Al", 0.9123, 0.3937, 0.9331], ["O", 0.3985, 0.3236, 0.625], ["O", 0.162, 0.0728, 0.7366], ["O", 0.2211, 0.1761, 0.6191], ["Al", 0.43, 0.449, 0.659], ["O", 0.3196, 0.141, 0.5453], ["O", 0.7244, 0.9463, 0.849], ["O", 0.545, 0.2343, 0.802], ["O", 0.0605, 0.2377, 0.829], ["O", 0.9359, 0.1182, 0.6009], ["O", 0.9517, 0.0425, 0.8817], ["O", 0.5744, 0.721, 0.7211], ["Al", 0.4605, 0.0674, 0.5284], ["Hf", 0.0751, 0.7846, 0.5775], ["Al", 0.2378, 0.3149, 0.6489], ["O", 0.4408, 0.8157, 0.7976], ["O", 0.1761, 0.4309, 0.8577], ["Al", 0.8534, 0.9834, 0.5837], ["O", 0.4373, 0.1231, 0.7292], ["O", 0.8281, 0.9948, 0.5294], ["O", 0.8808, 0.879, 0.9891], ["O", 0.5703, 0.4815, 0.6848], ["Al", 0.0857, 0.6437, 0.4977], ["O", 0.6916, 0.5089, 0.7594], ["O", 0.0952, 0.8073, 0.7847], ["O", 0.1745, 0.3374, 0.7631], ["Al", 0.8942, 0.8765, 0.4933], ["O", 0.7403, 0.1944, 0.4672], ["O", 0.0941, 0.2562, 0.5497], ["O", 0.9616, 0.0339, 0.7957], ["O", 0.9454, 0.2127, 0.7387], ["Hf", 0.0581, 0.1777, 0.8901], ["O", 0.368, 0.9061, 0.7182], ["O", 0.2173, 0.0996, 0.8831], ["Al", 0.577, 0.9234, 0.8215], ["Al", 0.8565, 0.0258, 0.8387], ["Al", 0.105, 0.2238, 0.7291], ["Al", 0.3142, 0.0318, 0.752], ["Al", 0.1059, 0.4261, 0.5697], ["O", 0.4473, 0.497, 0.4679], ["O", 0.628, 0.627, 0.4385], ["Al", 0.3974, 0.7123, 0.6086], ["O", 0.1211, 0.1261, 0.4322], ["O", 0.0104, 0.7824, 0.5161], ["O", 0.7041, 0.3574, 0.6204], ["Hf", 0.353, 0.445, 0.8329], ["O", 0.4189, 0.3201, 0.8668], ["O", 0.4972, 0.0546, 0.4762], ["O", 0.0996, 0.9636, 0.5747], ["Al", 0.5075, 0.1947, 0.8538], ["Al", 0.1417, 0.5435, 0.8987], ["Al", 0.7199, 0.4774, 0.6591], ["O", 0.6376, 0.6116, 0.9852], ["Al", 0.4263, 0.8838, 0.9305], ["Al", 0.6895, 0.8429, 0.8916], ["O", 0.377, 0.6012, 0.8562]]}, "structure_after_r2scan": {"lattice_angstrom": [[10.88, 0.0, 0.0], [0.0, 10.88, 0.0], [0.0, 0.0, 31.983]], "sites_fractional": [["Si", 0.0078, 0.0351, 0.4223], ["Si", 0.2241, 0.2277, 0.4243], ["Si", 0.9672, 0.4749, 0.4242], ["Si", 0.2656, 0.7639, 0.4291], ["Si", 0.4653, 0.9792, 0.4317], ["Si", 0.7682, 0.265, 0.4216], ["Si", 0.5187, 0.5343, 0.4234], ["Si", 0.7297, 0.7304, 0.4236], ["Si", 0.123, 0.3784, 0.3844], ["Si", 0.3702, 0.1202, 0.385], ["Si", 0.1166, 0.8718, 0.388], ["Si", 0.3731, 0.634, 0.3821], ["Si", 0.6175, 0.3758, 0.3852], ["Si", 0.8725, 0.1316, 0.3772], ["Si", 0.6183, 0.8809, 0.3874], ["Si", 0.8681, 0.6208, 0.3818], ["Si", 0.0048, 0.2549, 0.3384], ["Si", 0.2448, 0.9956, 0.3418], ["Si", 0.9981, 0.7482, 0.3416], ["Si", 0.2503, 0.5014, 0.3411], ["Si", 0.4966, 0.2471, 0.3419], ["Si", 0.745, 0.9969, 0.3407], ["Si", 0.5015, 0.7557, 0.3403], ["Si", 0.7446, 0.4951, 0.3398], ["Si", 0.125, 0.125, 0.2976], ["Si", 0.375, 0.375, 0.2976], ["Si", 0.125, 0.625, 0.2976], ["Si", 0.375, 0.875, 0.2976], ["Si", 0.625, 0.125, 0.2976], ["Si", 0.875, 0.375, 0.2976], ["Si", 0.625, 0.625, 0.2976], ["Si", 0.875, 0.875, 0.2976], ["Si", 0.0, 0.0, 0.2551], ["Si", 0.25, 0.25, 0.2551], ["Si", 0.0, 0.5, 0.2551], ["Si", 0.25, 0.75, 0.2551], ["Si", 0.5, 0.0, 0.2551], ["Si", 0.75, 0.25, 0.2551], ["Si", 0.5, 0.5, 0.2551], ["Si", 0.75, 0.75, 0.2551], ["Si", 0.125, 0.375, 0.2126], ["Si", 0.375, 0.125, 0.2126], ["Si", 0.125, 0.875, 0.2126], ["Si", 0.375, 0.625, 0.2126], ["Si", 0.625, 0.375, 0.2126], ["Si", 0.875, 0.125, 0.2126], ["Si", 0.625, 0.875, 0.2126], ["Si", 0.875, 0.625, 0.2126], ["Si", 0.0, 0.25, 0.1701], ["Si", 0.25, 0.0, 0.1701], ["Si", 0.0, 0.75, 0.1701], ["Si", 0.25, 0.5, 0.1701], ["Si", 0.5, 0.25, 0.1701], ["Si", 0.75, 0.0, 0.1701], ["Si", 0.5, 0.75, 0.1701], ["Si", 0.75, 0.5, 0.1701], ["Si", 0.125, 0.125, 0.1276], ["Si", 0.375, 0.375, 0.1276], ["Si", 0.125, 0.625, 0.1276], ["Si", 0.375, 0.875, 0.1276], ["Si", 0.625, 0.125, 0.1276], ["Si", 0.875, 0.375, 0.1276], ["Si", 0.625, 0.625, 0.1276], ["Si", 0.875, 0.875, 0.1276], ["Si", 0.0065, 0.9971, 0.0855], ["Si", 0.249, 0.2527, 0.086], ["Si", 0.003, 0.4984, 0.0832], ["Si", 0.2543, 0.7452, 0.0834], ["Si", 0.5033, 0.9967, 0.0838], ["Si", 0.7533, 0.2484, 0.0846], ["Si", 0.4987, 0.4973, 0.0851], ["Si", 0.7504, 0.751, 0.0839], ["Si", 0.1361, 0.3788, 0.0391], ["Si", 0.3737, 0.1272, 0.0456], ["Si", 0.1318, 0.8731, 0.0416], ["Si", 0.3773, 0.6178, 0.0391], ["Si", 0.6218, 0.3693, 0.0434], ["Si", 0.8894, 0.1292, 0.0432], ["Si", 0.6282, 0.8756, 0.0379], ["Si", 0.8791, 0.6263, 0.0416], ["Si", 0.046, 0.2202, 0.0004], ["Si", 0.2462, 0.0146, 0.0014], ["Si", 0.984, 0.7752, 0.9997], ["Si", 0.2781, 0.4771, 0.9914], ["Si", 0.4755, 0.2639, 0.0015], ["Si", 0.7858, 0.9899, 0.0016], ["Si", 0.5297, 0.7122, 0.9984], ["Si", 0.7343, 0.5093, 0.0041], ["O", 0.3122, 0.3808, 0.694], ["Al", 0.629, 0.7574, 0.6745], ["Al", 0.3065, 0.9929, 0.857], ["O", 0.1395, 0.1112, 0.983], ["Al", 0.8625, 0.2593, 0.591], ["Al", 0.6239, 0.0981, 0.9343], ["Al", 0.3866, 0.1566, 0.6005], ["O", 0.7471, 0.6036, 0.6445], ["O", 0.9296, 0.3811, 0.7973], ["O", 0.2634, 0.3959, 0.5429], ["O", 0.7913, 0.4314, 0.9656], ["O", 0.2514, 0.9878, 0.8042], ["Al", 0.8145, 0.1127, 0.5001], ["O", 0.8005, 0.1084, 0.6819], ["O", 0.7978, 0.7858, 0.4648], ["O", 0.7836, 0.2189, 0.5439], ["Al", 0.2379, 0.2465, 0.5213], ["O", 0.3255, 0.6311, 0.7382], ["Al", 0.9552, 0.6871, 0.9102], ["O", 0.8941, 0.6286, 0.8127], ["O", 0.6344, 0.1918, 0.8869], ["Al", 0.0957, 0.9579, 0.7846], ["Al", 0.1795, 0.5965, 0.64], ["Al", 0.0995, 0.1093, 0.5861], ["O", 0.0967, 0.5789, 0.5497], ["O", 0.5767, 0.7808, 0.8587], ["Al", 0.0106, 0.4061, 0.6574], ["Al", 0.5807, 0.1278, 0.7606], ["Al", 0.623, 0.3598, 0.784], ["Hf", 0.2115, 0.4975, 0.7342], ["O", 0.789, 0.8138, 0.673], ["O", 0.0111, 0.5305, 0.4686], ["O", 0.4819, 0.4531, 0.7732], ["O", 0.9327, 0.0162, 0.4693], ["O", 0.0971, 0.2794, 0.6797], ["O", 0.6806, 0.2495, 0.7417], ["Al", 0.5429, 0.9323, 0.6059], ["O", 0.4292, 0.6305, 0.5597], ["O", 0.8704, 0.3656, 0.4381], ["O", 0.1681, 0.4349, 0.6218], ["O", 0.7023, 0.9755, 0.614], ["O", 0.0841, 0.6737, 0.8705], ["Al", 0.4251, 0.7429, 0.8501], ["Al", 0.0861, 0.3886, 0.8133], ["O", 0.985, 0.5213, 0.9156], ["O", 0.019, 0.6595, 0.6292], ["O", 0.4414, 0.0344, 0.6367], ["O", 0.5753, 0.9445, 0.9213], ["O", 0.5234, 0.7784, 0.6305], ["Al", 0.5721, 0.533, 0.7333], ["O", 0.5371, 0.1455, 0.5696], ["O", 0.5981, 0.923, 0.6887], ["O", 0.4724, 0.9131, 0.5591], ["Al", 0.9352, 0.2067, 0.7983], ["Al", 0.4555, 0.9932, 0.6896], ["Al", 0.8671, 0.7139, 0.6373], ["O", 0.3806, 0.3688, 0.9832], ["Hf", 0.4187, 0.4875, 0.5253], ["O", 0.7595, 0.0657, 0.9587], ["O", 0.274, 0.268, 0.4703], ["O", 0.1326, 0.5418, 0.791], ["O", 0.523, 0.1842, 0.9623], ["O", 0.3245, 0.9622, 0.9626], ["Al", 0.8177, 0.4977, 0.8016], ["Al", 0.8182, 0.2381, 0.7111], ["Al", 0.6347, 0.2727, 0.5642], ["O", 0.3648, 0.8704, 0.4435], ["Al", 0.7534, 0.277, 0.8627], ["O", 0.6159, 0.9827, 0.775], ["O", 0.8537, 0.3766, 0.6795], ["O", 0.813, 0.7515, 0.9045], ["O", 0.469, 0.7424, 0.9533], ["Al", 0.0469, 0.6734, 0.8151], ["O", 0.3594, 0.5737, 0.645], ["O", 0.8959, 0.8255, 0.5968], ["O", 0.4628, 0.0352, 0.8454], ["O", 0.0171, 0.276, 0.9522], ["O", 0.705, 0.4026, 0.8307], ["O", 0.7996, 0.1697, 0.8246], ["O", 0.5541, 0.3909, 0.544], ["Al", 0.4185, 0.7579, 0.7463], ["O", 0.2157, 0.6942, 0.4712], ["O", 0.3455, 0.8517, 0.882], ["O", 0.2293, 0.5191, 0.9452], ["O", 0.9639, 0.3803, 0.6023], ["O", 0.2342, 0.7299, 0.6104], ["O", 0.8839, 0.3027, 0.8905], ["O", 0.0967, 0.5311, 0.6875], ["Al", 0.7411, 0.9721, 0.6694], ["O", 0.0348, 0.7323, 0.9547], ["Al", 0.9108, 0.3917, 0.9347], ["O", 0.3994, 0.3049, 0.6265], ["O", 0.1607, 0.0636, 0.7391], ["O", 0.2209, 0.1611, 0.62], ["Al", 0.4285, 0.433, 0.6594], ["O", 0.324, 0.1294, 0.5463], ["O", 0.7238, 0.9425, 0.8511], ["O", 0.5425, 0.2269, 0.8019], ["O", 0.063, 0.2315, 0.8327], ["O", 0.9324, 0.1108, 0.5996], ["O", 0.9518, 0.0388, 0.8845], ["O", 0.5559, 0.6902, 0.7193], ["Al", 0.4596, 0.0438, 0.5291], ["Hf", 0.0738, 0.7758, 0.5774], ["Al", 0.2381, 0.3005, 0.6491], ["O", 0.4425, 0.8042, 0.7979], ["O", 0.1803, 0.4302, 0.8586], ["Al", 0.8415, 0.9753, 0.5849], ["O", 0.4367, 0.1074, 0.7304], ["O", 0.8151, 0.9732, 0.531], ["O", 0.8806, 0.88, 0.9895], ["O", 0.5779, 0.4545, 0.6813], ["Al", 0.0866, 0.6382, 0.4967], ["O", 0.7091, 0.4916, 0.7583], ["O", 0.0865, 0.8028, 0.7869], ["O", 0.1747, 0.328, 0.7654], ["Al", 0.8937, 0.8715, 0.494], ["O", 0.73, 0.1836, 0.4626], ["O", 0.095, 0.2414, 0.55], ["O", 0.9612, 0.0306, 0.7987], ["O", 0.9483, 0.2116, 0.7427], ["Hf", 0.0594, 0.1719, 0.8939], ["O", 0.3608, 0.8926, 0.7205], ["O", 0.2184, 0.0938, 0.885], ["Al", 0.5781, 0.9168, 0.8227], ["Al", 0.8563, 0.0215, 0.8416], ["Al", 0.1051, 0.2148, 0.7305], ["Al", 0.3127, 0.0188, 0.7542], ["Al", 0.1112, 0.4194, 0.5681], ["O", 0.4469, 0.4957, 0.466], ["O", 0.6272, 0.6291, 0.4393], ["Al", 0.3966, 0.6925, 0.6072], ["O", 0.1154, 0.1288, 0.438], ["O", 0.0105, 0.778, 0.5157], ["O", 0.7174, 0.3265, 0.6111], ["Hf", 0.3524, 0.4419, 0.8294], ["O", 0.4142, 0.3169, 0.8634], ["O", 0.4997, 0.0389, 0.4774], ["O", 0.106, 0.9525, 0.5758], ["Al", 0.5044, 0.1895, 0.8539], ["Al", 0.1423, 0.5394, 0.9003], ["Al", 0.7239, 0.4439, 0.6515], ["O", 0.6371, 0.6124, 0.9865], ["Al", 0.424, 0.8794, 0.9324], ["Al", 0.6878, 0.8399, 0.8938], ["O", 0.383, 0.5928, 0.8547]]}, "definitions": "The barrier for holes is the channel's valence edge less the insulator's, and that for electrons is the insulator's conduction edge less the channel's. By our own rule, the glass's valence edge passes over one filled level for every 20 anions, which in oxides usually puts it 0.2 to 0.7 eV under the highest, and with nitrogen can put it further. Its conduction edge passes over up to as many empty levels that are spread over fewer than ten atoms.", "run_times": ["r²SCAN and HSE06 on the channel's crystal in our DFT code (8 atoms): 26 s on 16 vCPUs (Intel Xeon).", "melt, quench and vibrations of the glass with PET-MAD, 6 runs (120 atoms): 1,011 to 3,952 s each on 4 vCPUs (AMD EPYC, Intel Xeon).", "r²SCAN relaxation of the glass in our DFT code, 6 runs (120 atoms): 106 to 282 s each on 16 vCPUs (AMD EPYC, Intel Xeon).", "levels of the glass in our DFT code, once with HSE06 and twice with dielectric-dependent PBE0, 6 runs (120 atoms): 231 to 403 s each on 16 vCPUs (AMD EPYC, Intel Xeon).", "melt and quench of the insulator on the channel with PET-MAD, 10 runs (234 atoms): 991 to 3,363 s each on 16 vCPUs (AMD EPYC).", "r²SCAN relaxation of the stack in our DFT code, 10 runs (234 atoms): 95 to 232 s each on 16 vCPUs (AMD EPYC, Intel Xeon)."]}